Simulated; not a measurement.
{"material": "amorphous SiO₂/largely crystalline HfO₂ with an oxide layer of 75% B and 25% Tm", "family": "dipole layers between amorphous silica and largely crystalline hafnia", "design": {"dopant": "Tm", "codopant": "B", "share": 75}, "added_cations_1e14_per_cm2": {"B": 5.44, "Tm": 1.81}, "method": "Learned potentials made this structure. NEP89 quenched the two films, and PET-MAD relaxed them, and then, with every mass set to 25 u, melted the middle of the stack at 5000 K, held it at 3200 K for 4.5 ps, cooled it to 1400 K in 9 ps and then to 100 K, and relaxed it. r²SCAN in our DFT code at 500 eV (PAW, Γ point, dipole correction) then relaxed it for up to 12 steps, towards 0.12 eV/Å. Atoms tagged 0 stayed where the potentials put them, and those tagged 2 moved as one body. The undoped stacks' and crystalline oxides' values were calculated beforehand in our DFT code, with the same PAW files. A threshold shift is the vacuum step of a blank, which is the same stack with a layer of HfO₂, less this stack's. The learned potential is poor for open 4f shells, so it melted Lu in place of Tm, and only the DFT relaxation tells the two apart. There Tm is trivalent, with its 4f electrons held in the core, so their levels are left out of the gap.", "check_against_measurements": "This method missed its check: for six elements, differences between mean shifts were 0.32 V off, where 0.25 was allowed and predicting no change gives 0.44. That supports a large change's direction, and not its size. The other quantities are unchecked. No measured shift was compared for B. No measured shift was compared for Tm.", "limits": "There is no silicon channel, gate metal or fixed charge, and the layer was put at the interface by hand. The potentials have no explicit long-range electrostatics. PET-MAD's energies favour large dipoles more than r²SCAN's do, so it probably exaggerates differences between layers. The slab's free faces can set its gap. The melt's height is fixed by an assumed volume for each oxide, which the added thickness mostly repeats.", "note": "This is one small glass. Its step scatters from glass to glass by 0.6 to 1.2 V, depending on the layer, so only the mean of many is a prediction. A state's shares are as our DFT code divides it among the atoms, and another division would give other shares.", "caution": "Some of these results are doubtful; see the notes after them.", "zero_of_the_shifts": "The blank only adds HfO₂ to HfO₂, which should shift nothing, yet its vacuum step lies 0.26 ± 0.05 V from that of the stack with no layer, for an unknown cause. So the zero of these shifts is unsure by about that much, and those from the blank were mostly more negative than the measured ones. This layer's mean shift is negative from the blank and positive from the stack with no layer, so the calculation doesn't show which way it moves a threshold.", "threshold_shift_of_all_cells_V": {"mean": -0.228, "standard_error": 0.086, "cells": 127, "mean_from_the_stack_with_no_layer": 0.036}, "r2SCAN": {"vacuum_step_hafnia_less_silica_eV": -0.686, "slab_gap_eV": 4.42, "highest_filled_state_shares": {"Si": 0.0, "O": 0.95, "Hf": 0.05, "B": 0.0, "Tm": 0.0}, "lowest_empty_state_shares": {"Si": 0.0, "O": 0.41, "Hf": 0.59, "B": 0.0, "Tm": 0.0}, "threshold_shift_V": -1.147, "largest_force_left_eV_per_angstrom": 0.111, "dopants": {"B": {"effective_coordination_number": 3.15, "oxygen_bond_angstrom": 1.391, "share_of_its_oxygens_on_Si": 0.35, "share_of_its_oxygens_on_Hf": 0.53}, "Tm": {"effective_coordination_number": 5.14, "oxygen_bond_angstrom": 2.226, "share_of_its_oxygens_on_Si": 0.5, "share_of_its_oxygens_on_Hf": 0.6}}, "Si_O_Si_bridges": 42, "oxygens_on_one_Si": 12, "O_O_bonds": 0}, "structure_from_the_learned_potentials": {"cell_angstrom": [10.5, 10.5, 29.0], "elements": "Si O O O O Si O Si O O O O O O O O Si O O O O Si Si O Si Si Si Si O O O O O O O O O Si O O O Si Si O O O Si O Si Si Si Si O O Si O O O O O O O Si Si O O Si Si O Si O O Hf O O O Hf O O Hf O Hf Hf Hf O O O Hf Hf Hf O O O O O O O O O O O Hf O Hf Hf O O O Hf Hf O Hf O Hf O O O O O Hf Hf O O O O O Hf O O O O Hf Hf O Hf O O O O O O O Hf Hf O O O B O O O Tm O B B B O O O O O B Tm B", "tags": "11111001100110100000000001110111011111111100100110011011011010110000000121211111112121121212121212212222112111111121222221222111221221112222122211111111111111111111", "positions_angstrom": [[8.863, 8.422, 14.177], [5.725, 3.609, 10.83], [9.095, 9.584, 13.076], [2.625, 7.434, 11.854], [4.17, 0.084, 10.504], [8.188, 0.898, 6.911], [1.486, 5.811, 5.262], [2.933, 0.926, 11.076], [1.082, 5.432, 12.442], [5.612, 6.841, 7.258], [10.018, 4.666, 8.521], [8.14, 3.234, 9.946], [6.452, 5.705, 13.764], [2.063, 1.444, 7.882], [8.691, 9.268, 10.493], [3.98, 1.221, 5.933], [5.26, 0.381, 6.504], [0.76, 6.857, 7.577], [5.217, 0.581, 8.104], [10.128, 4.132, 6.015], [8.543, 2.496, 7.237], [6.962, 6.324, 8.057], [1.515, 7.2, 6.171], [6.756, 0.891, 6.098], [4.861, 9.972, 9.212], [2.219, 5.961, 11.33], [9.341, 2.291, 10.53], [5.955, 5.453, 15.296], [9.312, 0.175, 5.936], [10.278, 3.234, 11.465], [7.858, 5.153, 11.678], [3.55, 2.244, 14.827], [3.102, 7.544, 6.384], [8.928, 6.881, 13.504], [3.301, 2.494, 10.842], [6.974, 7.623, 12.034], [6.245, 9.34, 9.731], [2.283, 1.732, 13.911], [1.68, 0.32, 10.214], [10.21, 1.605, 9.328], [6.629, 5.489, 9.393], [4.271, 3.61, 11.522], [1.259, 4.335, 5.975], [4.125, 8.691, 8.519], [1.534, 5.834, 9.866], [7.865, 5.227, 7.191], [2.407, 1.551, 6.251], [7.551, 8.44, 15.066], [7.535, 6.306, 12.76], [0.943, 5.465, 8.398], [9.067, 4.085, 7.27], [7.742, 9.155, 9.187], [4.611, 3.368, 13.069], [0.387, 9.993, 7.801], [8.258, 10.137, 11.809], [1.102, 1.111, 14.795], [1.448, 0.438, 5.555], [6.672, 9.946, 12.197], [3.537, 5.038, 11.355], [7.754, 7.709, 8.49], [8.651, 1.176, 11.5], [8.077, 10.421, 8.256], [7.094, 4.369, 10.465], [0.416, 3.914, 12.775], [0.643, 8.482, 5.618], [5.111, 9.277, 6.179], [0.287, 9.986, 6.178], [4.492, 8.036, 7.063], [2.027, 2.975, 5.518], [0.948, 0.635, 8.802], [1.867, 4.512, 7.478], [1.722, 3.084, 13.203], [8.421, 9.589, 22.2], [6.137, 4.081, 18.188], [4.54, 9.582, 23.686], [7.914, 0.454, 18.126], [10.008, 0.776, 19.467], [9.721, 1.829, 17.125], [5.122, 4.024, 15.282], [9.93, 4.146, 19.689], [5.936, 9.326, 19.191], [4.561, 7.854, 19.609], [0.586, 0.828, 23.297], [1.89, 9.363, 18.589], [7.306, 0.84, 21.917], [8.77, 6.151, 19.976], [7.387, 2.435, 16.873], [5.838, 0.835, 23.31], [7.166, 9.319, 16.826], [3.178, 6.073, 22.206], [3.273, 9.376, 20.077], [1.731, 9.575, 23.724], [5.804, 6.237, 19.276], [4.54, 6.077, 23.688], [5.284, 9.403, 16.433], [1.733, 6.072, 23.725], [0.246, 5.308, 16.4], [6.986, 6.089, 23.738], [1.736, 2.574, 23.724], [0.973, 4.999, 19.096], [4.59, 4.332, 21.722], [0.589, 7.826, 23.301], [4.587, 0.83, 21.725], [0.588, 4.325, 23.3], [3.731, 8.219, 15.869], [0.512, 9.598, 20.147], [4.544, 2.584, 23.679], [5.086, 6.67, 15.854], [7.441, 5.854, 18.203], [1.839, 6.004, 17.609], [8.808, 4.409, 18.099], [6.702, 0.506, 19.765], [3.112, 2.753, 19.927], [9.646, 8.092, 19.511], [9.833, 0.84, 21.713], [1.87, 0.968, 18.705], [9.838, 7.834, 21.717], [4.591, 7.825, 21.728], [9.791, 9.589, 23.671], [5.837, 4.335, 23.312], [8.424, 6.088, 22.206], [2.026, 9.56, 16.494], [7.309, 7.837, 21.92], [6.986, 2.586, 23.732], [6.983, 9.586, 23.729], [8.46, 9.773, 20.143], [4.361, 4.482, 19.364], [10.267, 9.851, 17.903], [2.06, 0.825, 21.909], [9.792, 6.083, 23.679], [8.569, 2.311, 20.073], [8.422, 2.589, 22.201], [3.176, 9.576, 22.207], [0.784, 7.562, 18.53], [0.198, 10.324, 15.997], [8.427, 0.279, 15.913], [9.835, 4.337, 21.716], [2.064, 7.824, 21.916], [7.308, 4.342, 21.922], [2.06, 4.325, 21.911], [0.691, 2.483, 19.881], [9.794, 2.585, 23.673], [5.839, 7.832, 23.315], [3.176, 2.577, 22.202], [3.392, 8.422, 13.905], [3.414, 6.115, 20.122], [3.368, 4.742, 17.769], [8.373, 1.282, 16.988], [3.329, 7.793, 17.964], [2.248, 6.746, 15.706], [9.985, 4.251, 14.042], [0.54, 6.341, 14.617], [10.247, 8.474, 15.057], [6.1, 8.692, 12.099], [3.607, 8.098, 12.627], [6.468, 2.786, 17.878], [7.371, 5.333, 16.147], [4.78, 8.416, 12.007], [8.103, 7.809, 17.948], [2.698, 0.733, 12.669], [5.817, 1.886, 18.69], [1.985, 2.09, 19.47], [9.199, 3.838, 16.108], [4.428, 3.227, 14.414]]}, "structure_after_r2SCAN": {"cell_angstrom": [10.5, 10.5, 29.0], "elements": "Si O O O O Si O Si O O O O O O O O Si O O O O Si Si O Si Si Si Si O O O O O O O O O Si O O O Si Si O O O Si O Si Si Si Si O O Si O O O O O O O Si Si O O Si Si O Si O O Hf O O O Hf O O Hf O Hf Hf Hf O O O Hf Hf Hf O O O O O O O O O O O Hf O Hf Hf O O O Hf Hf O Hf O Hf O O O O O Hf Hf O O O O O Hf O O O O Hf Hf O Hf O O O O O O O Hf Hf O O O B O O O Tm O B B B O O O O O B Tm B", "tags": "11111001100110100000000001110111011111111100100110011011011010110000000121211111112121121212121212212222112111111121222221222111221221112222122211111111111111111111", "positions_angstrom": [[8.902, 8.152, 14.111], [5.657, 3.506, 10.752], [9.086, 9.39, 13.078], [2.578, 7.282, 11.884], [4.172, 0.05, 10.51], [8.188, 0.898, 6.911], [1.486, 5.811, 5.262], [2.896, 0.825, 11.077], [1.081, 5.195, 12.448], [5.612, 6.841, 7.258], [10.018, 4.666, 8.521], [8.071, 3.088, 9.899], [6.536, 5.41, 13.749], [2.063, 1.444, 7.882], [8.685, 9.176, 10.492], [3.98, 1.221, 5.933], [5.26, 0.381, 6.504], [0.76, 6.857, 7.577], [5.217, 0.581, 8.104], [10.128, 4.132, 6.015], [8.543, 2.496, 7.237], [6.962, 6.324, 8.057], [1.515, 7.2, 6.171], [6.756, 0.891, 6.098], [4.861, 9.972, 9.212], [2.183, 5.818, 11.353], [9.267, 2.162, 10.514], [6.067, 5.034, 15.261], [9.312, 0.175, 5.936], [10.241, 3.087, 11.415], [7.833, 4.997, 11.592], [3.531, 1.984, 14.789], [3.102, 7.544, 6.384], [8.98, 6.664, 13.342], [3.202, 2.402, 10.83], [6.884, 7.414, 12.052], [6.248, 9.348, 9.724], [2.237, 1.467, 13.929], [1.66, 0.239, 10.191], [10.174, 1.541, 9.309], [6.609, 5.422, 9.35], [4.225, 3.482, 11.49], [1.259, 4.335, 5.975], [4.125, 8.691, 8.519], [1.517, 5.776, 9.878], [7.865, 5.227, 7.191], [2.407, 1.551, 6.251], [7.582, 7.993, 14.984], [7.536, 6.106, 12.72], [0.943, 5.465, 8.398], [9.067, 4.085, 7.27], [7.739, 9.151, 9.184], [4.546, 3.148, 13.014], [0.387, 9.993, 7.801], [8.242, 9.991, 11.837], [1.132, 0.76, 14.84], [1.448, 0.438, 5.555], [6.664, 9.756, 12.223], [3.518, 4.924, 11.359], [7.754, 7.709, 8.49], [8.603, 1.044, 11.512], [8.077, 10.421, 8.256], [7.038, 4.253, 10.392], [0.373, 3.692, 12.753], [0.643, 8.482, 5.618], [5.111, 9.277, 6.179], [0.287, 9.986, 6.178], [4.492, 8.036, 7.063], [2.027, 2.975, 5.518], [0.948, 0.635, 8.802], [1.867, 4.512, 7.478], [1.614, 2.806, 13.248], [8.418, 8.914, 22.158], [6.173, 3.469, 18.136], [4.537, 8.907, 23.644], [7.936, -0.154, 18.088], [9.996, 0.117, 19.45], [9.767, 1.228, 17.121], [5.245, 3.612, 15.205], [9.949, 3.492, 19.643], [5.945, 8.701, 19.195], [4.583, 7.209, 19.585], [0.583, 0.153, 23.255], [1.906, 8.727, 18.576], [7.303, 0.165, 21.875], [8.772, 5.496, 19.931], [7.435, 1.841, 16.836], [5.834, 0.16, 23.268], [7.21, 8.734, 16.797], [3.175, 5.398, 22.164], [3.276, 8.715, 20.057], [1.728, 8.9, 23.682], [5.812, 5.602, 19.253], [4.537, 5.402, 23.646], [5.329, 8.894, 16.463], [1.729, 5.398, 23.683], [0.271, 4.788, 16.371], [6.982, 5.414, 23.696], [1.732, 1.899, 23.682], [0.981, 4.327, 19.009], [4.587, 3.658, 21.68], [0.585, 7.151, 23.259], [4.583, 0.155, 21.683], [0.584, 3.651, 23.258], [3.772, 7.714, 15.891], [0.511, 8.938, 20.12], [4.54, 1.91, 23.637], [5.192, 6.202, 15.91], [7.462, 5.233, 18.196], [1.886, 5.39, 17.583], [8.834, 3.782, 18.053], [6.715, -0.109, 19.731], [3.11, 2.101, 19.873], [9.652, 7.45, 19.466], [9.83, 0.165, 21.671], [1.868, 0.329, 18.657], [9.834, 7.159, 21.675], [4.587, 7.15, 21.686], [9.787, 8.914, 23.629], [5.834, 3.66, 23.27], [8.42, 5.414, 22.164], [2.068, 9.035, 16.495], [7.305, 7.162, 21.878], [6.983, 1.912, 23.69], [6.98, 8.912, 23.688], [8.459, 9.115, 20.096], [4.368, 3.832, 19.307], [10.272, 9.214, 17.875], [2.056, 0.15, 21.867], [9.788, 5.409, 23.637], [8.546, 1.638, 20.034], [8.418, 1.915, 22.16], [3.173, 8.901, 22.165], [0.803, 6.924, 18.503], [0.264, 9.915, 16.058], [8.473, -0.268, 15.876], [9.832, 3.662, 21.674], [2.061, 7.149, 21.874], [7.305, 3.667, 21.88], [2.057, 3.65, 21.869], [0.69, 1.829, 19.861], [9.791, 1.91, 23.631], [5.836, 7.158, 23.273], [3.173, 1.902, 22.16], [3.504, 8.054, 13.948], [3.406, 5.454, 20.059], [3.405, 4.102, 17.702], [8.397, 0.697, 16.958], [3.35, 7.183, 17.94], [2.291, 6.23, 15.685], [9.898, 3.998, 13.984], [0.504, 5.985, 14.667], [10.283, 8.146, 14.992], [6.06, 8.518, 12.103], [3.614, 7.884, 12.629], [6.502, 2.174, 17.828], [7.466, 4.804, 16.104], [4.726, 8.317, 11.966], [8.117, 7.182, 17.904], [2.666, 0.532, 12.647], [5.847, 1.27, 18.632], [1.979, 1.445, 19.429], [9.234, 3.302, 16.06], [4.44, 2.922, 14.357]]}, "notes_on_the_results": {"known_limit": "Where our DFT code holds a lanthanide's 4f shell in the core, it uses pslibrary's PAW files with an added f projector. That projector was set by agreement with VASP, so a repeat in VASP isn't wholly independent. "}, "run_times": ["melt and quench of 2 cells with the learned potential PET-MAD, 64 runs (164 atoms): 2,099 to 4,952 s each on 4 vCPUs (AMD EPYC, Intel Xeon).", "r²SCAN relaxation in our DFT code, 128 runs (164 atoms): 104 to 811 s each on 16 vCPUs (AMD EPYC, Intel Xeon).", "HSE06 single point in our DFT code, 4 runs (164 atoms): 453 to 1,046 s each on 16 vCPUs (AMD EPYC, Intel Xeon)."]}